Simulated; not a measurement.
{"formula": "LaB2O4Cl", "space_group": "P-1", "property": "Seebeck coefficient against doping and temperature", "of": {"carriers": "electrons"}, "method": {"name": "Boltzmann equation at a constant relaxation time, on r²SCAN's bands with spin–orbit coupling", "program": "The DFT code and BoltzTraP2 26.3.1", "known_error": "In our only tests with gaps over 1 eV in r²SCAN, on three oxides and TiCoSb, whose gaps reach 2.2 eV, it fell short of all 14 measured coefficients, typically by a third. Our checks add no k-points between the lines that a note describes, so a value can occasionally be off by several times what they show, above all where many bands cross near an edge, as in a supercell."}, "notes": ["Each mass is that of one parabolic band with as many electrons and the same conductivity or Seebeck coefficient.", "The values without an axis are for grains of all orientations side by side. In so low a symmetry the axes are the conductivity's principal ones, which are found anew at each doping and temperature.", "While one sign of carrier conducts, the coefficient depends on how the relaxation time changes with energy, and not on its length. The second set of values has scattering in proportion to the density of states, which in doped crystals missed measurements by more, nearly always falling short, and sometimes had the wrong sign.", "Doping only moves the Fermi level in the static crystal's bands, which is crude at 10²¹ per cm³. Phonon drag and polarons are left out, and whether the crystal can be so doped or so heated isn't calculated.", "The remaining notes are on the crystal's structure and ground state.", "The gap in r²SCAN is typically 20 to 30% too narrow, by our tests."], "caution": "Some of these results are doubtful; see the notes after them.", "values": {"net_doping_per_cm3": [1e+18, 1e+19, 1e+20, 1e+21], "seebeck_coefficient_microvolt_per_K": {"300 K": [-876, -677, -479, -279], "600 K": [-922, -724, -525, -326], "900 K": [-947, -749, -550, -352]}, "seebeck_coefficient_with_scattering_by_density_of_states_microvolt_per_K": {"300 K": [-887, -689, -490, -291], "600 K": [-936, -738, -539, -341], "900 K": [-958, -760, -562, -363]}, "seebeck_coefficient_by_axis_microvolt_per_K": {"best conducting": {"300 K": [-883, -685, -486, -286], "600 K": [-916, -717, -519, -320], "900 K": [-938, -739, -541, -342]}, "second": {"300 K": [-880, -682, -483, -284], "600 K": [-946, -747, -549, -351], "900 K": [-970, -771, -573, -374]}, "third": {"300 K": [-850, -652, -453, -252], "600 K": [-888, -689, -491, -291], "900 K": [-916, -718, -520, -320]}}, "conductivity_over_relaxation_time_1e18_per_ohm_m_s": {"300 K": [0.00022, 0.0022, 0.022, 0.21], "600 K": [0.00013, 0.0013, 0.013, 0.12], "900 K": [9e-05, 0.0009, 0.009, 0.088]}, "conductivity_over_relaxation_time_by_axis_1e18_per_ohm_m_s": {"best conducting": {"300 K": [0.00033, 0.0033, 0.033, 0.32], "600 K": [0.00019, 0.0019, 0.019, 0.19], "900 K": [0.00013, 0.0013, 0.013, 0.13]}, "second": {"300 K": [0.0002, 0.002, 0.02, 0.19], "600 K": [0.00013, 0.0013, 0.013, 0.13], "900 K": [0.0001, 0.001, 0.01, 0.1]}, "third": {"300 K": [0.00013, 0.0013, 0.013, 0.12], "600 K": [5.7e-05, 0.00057, 0.0057, 0.054], "900 K": [3.5e-05, 0.00035, 0.0035, 0.034]}}, "fermi_level_above_the_conduction_band_bottom_eV": {"300 K": [-0.23, -0.17, -0.11, -0.05], "600 K": [-0.5, -0.38, -0.26, -0.14], "900 K": [-0.77, -0.59, -0.42, -0.24]}, "conductivity_mass_in_electron_masses": {"300 K": [130, 130, 130, 130], "600 K": [220, 220, 220, 230], "900 K": [310, 310, 310, 320]}, "seebeck_mass_in_electron_masses": {"300 K": [19, 19, 19, 19], "600 K": [14, 14, 14, 14], "900 K": [11, 11, 11, 11]}, "highest_power_factor_over_relaxation_time_1e10_W_per_m_K2_s": {"300 K": 1.6, "600 K": 1.3, "900 K": 1.1}, "doping_at_that_power_factor_per_cm3": {"300 K": 1e+21, "600 K": 1e+21, "900 K": 1e+21}, "seebeck_coefficient_at_that_power_factor_microvolt_per_K": {"300 K": -279, "600 K": -326, "900 K": -352}, "gap_of_these_bands_eV": 4.92}, "structure": {"cell": {"a": 4.238, "b": 6.629, "c": 8.203, "alpha": 82.04, "beta": 89.29, "gamma": 72.12}, "sites": [["La", "2i", 0.2137, 0.0321, 0.2219], ["B", "2i", 0.1662, 0.3502, 0.8539], ["B", "2i", 0.4368, 0.4378, 0.1919], ["O", "2i", 0.0992, 0.4649, 0.1756], ["O", "2i", 0.1617, 0.1547, 0.9201], ["O", "2i", 0.366, 0.7626, 0.7926], ["O", "2i", 0.4773, 0.3752, 0.8199], ["Cl", "2i", 0.1479, 0.2028, 0.543]], "relaxed_in": "r²SCAN", "starting_structure": "a measured one from the Crystallography Open Database"}, "ground_state": {"method": "r²SCAN", "program": "dft", "energy_above_hull_meV_per_atom": 0, "magnetic_order": "none"}, "notes_on_the_results": {"notes": ["The electrons are so heavy that they may hop rather than move in bands, which the calculation assumes.", "The bands have a gap of 4.92 eV, against a gap of 4.97 eV without spin–orbit coupling. r²SCAN puts empty f bands too low and filled ones too high, so these results would be unreliable if the narrow f bands of La lay near a band edge, which this calculation doesn't tell.", "Within 0.3 eV of their bottom, the conduction bands have minima at Γ (one valley), at the zone-boundary point k = (0, 0, 0.5) (one valley, 0.02 eV higher), at Γ (one valley, 0.04 eV higher), at the zone-boundary point k = (0, 0, 0.5) (one valley, 0.09 eV higher) and further off at other points. Here k is in the reciprocal axes of the conventional cell. Valleys with a barrier of under 15 meV between them count as one. Where two bands cross, the interpolation can make the crossing look like a valley.", "The sums count the calculated bands' states within 1.2 eV of the band edges, with BoltzTraP2's limit on the Fermi function's argument (fd._FD_XMAX) set to 60. For the second set, our script finds the mean squared velocity at each energy in bins of 0.005 meV, on up to eight randomly shifted k-meshes.", "BoltzTraP2 interpolated the bands from 1,490 k-points that symmetry leaves distinct, and misses further points near the edges by about 1 meV. The crystal's lattice planes lie up to 8.1 Å apart, so each k-point near a band edge was put on a line of 16 across the zone, at right angles to those planes. As a check, the sums were repeated with lines of half as many, and with a Fourier series that is smoother from one line to the next, each time with other random shifts. That changes the given tables of Seebeck coefficients and conductivities by 1% or less, with a coefficient's size taken as at least 86 μV/K and at most 500.", "The highest power factor is sought among the dopings of 10¹⁷ to 10²¹ per cm³ that give the coefficient the carriers' own sign, and leave the Fermi level within 0.5 eV of the gap. At 300, 600 and 900 K it is still rising at one of those limits."]}, "run_times": {"this_property": ["r²SCAN+SOC single point with band energies, 2 runs (16 atoms, 48 k-points): 31 s (bands at 91 k-points) and 38 s (bands at 234 k-points) on 16 vCPUs (AMD EPYC).", "r²SCAN+SOC single point with band energies, 5 runs (16 atoms, 48 k-points): from 97 s (bands at 241 k-points) to 1.9 min (bands at 242 k-points) on 16 vCPUs (Intel Xeon), summing to 8.8 min.", "BoltzTraP2, band interpolation and Boltzmann transport, 3 runs (16 atoms, 23 bands): from 30 s (746 irreducible k-points) to 40 s (1,490 irreducible k-points) on 4 vCPUs (AMD EPYC), summing to 1.7 min.", "BoltzTraP2, band interpolation and search for valleys (16 atoms, 23 bands, 289 irreducible k-points): 2 s on 4 vCPUs (AMD EPYC).", "Together these used 2.8 vCPU-hours."]}}